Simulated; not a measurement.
{"title": "HF splitting its H–F bond, from starts over TiF₂ and O, on bare anatase TiO₂(101) (after 2 HF)", "sort": "a cation's further halogenation", "process": "chemical etching, by neutral molecules or atoms in a vacuum, with no ions, light or solvent", "equation": "*TiF₂ + HF(g) → *TiF₂–F + H (on 1 O)", "notation": "A star marks an atom that is bound to the rest of the solid, a dot a dangling bond, and (g) one molecule or atom in the gas. A cation is written with every halogen that touches it, shared ones included, and without its other anions, so that isn't its valence.", "surface": "bare anatase TiO₂(101). The surface had already been through *Ti + *O + HF(g) → *Ti–F + *O–H. Then came *TiF + *O + HF(g) → *TiF–F + *O–H. Each earlier step gave the lowest such product that a search found, whatever its barrier.", "molecules": ["HF, hydrogen fluoride"], "series": [{"series": "A molecule parts over two of the surface's atoms (the etchant: HF; the proton's relay: none; the earlier steps: 2 × HF on one cation; the atoms to which its halves are drawn: a cation and O)", "what_changes": "the surface and its site", "here": "bare anatase TiO₂(101); Ti and O"}, {"series": "A molecule parts over two of the surface's atoms (the etchant: HF; the proton's relay: none; the surface: bare anatase TiO₂(101); the atoms to which its halves are drawn: Ti and O; the earlier steps' gas: HF)", "what_changes": "the number of earlier steps on that atom", "here": "2"}, {"series": "A molecule parts over two of the surface's atoms (the etchant: HX; the proton's relay: none; the surface: bare anatase TiO₂(101); the earlier steps: 2 × HX on one Ti; the atoms to which its halves are drawn: Ti and O)", "what_changes": "the halogen X", "here": "F"}], "method": {"slab": "The slab was cut from the bulk crystal, with 4 corrugated layers, of which the lowest is held. Its back is bare and relaxed. For this record DFT relaxed all but the 36 held atoms of the slab's 148 (Ti₄₈H₂O₉₆F₂), in a periodic cell of 11.33 by 10.25 Å at 90° (1.16 nm²) that is 27.5 Å high.", "dft": "Plane-wave PAW DFT, with a cutoff of 570 eV (around which the plane waves fade out), the Γ point alone, Gaussian smearing of 0.01 eV and a dipole correction. Each gas is one molecule in a box, at the same cutoff. Structures were converged on r²SCAN+rVV10's own forces, to 0.03 eV/Å unless a doubt says otherwise, by our optimiser, in which a learned potential only chooses the next point. Each energy is then a single point with a search for lower electronic states, magnetic ones included. The values in HSE06-D3(BJ), rev-vdW-DF2, RPBE and ωB97M-V are such single points on r²SCAN+rVV10's structures, and not those methods' own minima or saddles. RPBE has no dispersion term, so can put a state that dispersion binds, as it does a large adsorbed molecule, far too high.", "search": "Paths were searched with the potential PET-MAD (PET-MAD-S 1.6, learned from r²SCAN without spin), with D3(BJ) added. From 4 choices of reacting atoms it relaxed 99 poses with the bonds half made, tried to climb from 9 of them to saddles, and drove the bonds from 10 other starts, and found 10 paths, repeats included. The choices were of these sorts: over two bonded atoms; over two atoms that aren't bonded. 5 of the lowest paths were then tried in DFT. The record gives one that runs downhill from the gas if there is one, and otherwise the lowest, preferring those without side reactions. Each saddle has a negative curvature in DFT, and was followed down on both sides. A lower path, or another reaction altogether, may exist. Any barrier between the gas and the path's start wasn't searched for in DFT. Beside those counts, a second search from 30 new starts, with another learned potential, offered DFT two further paths. The path that is given came from it.", "zero_point_terms": "They are harmonic, from the vibrations of 13 atoms at and around the reacting bonds, with all the others held.", "warnings": "The optimiser's points go through the program's interface for dynamics, which can warn of a trajectory's energy whenever the search jumps to an unrelated structure. A real change of electronic state at a given structure shows against its single point, and is then listed as a doubt."}, "known_errors": ["This sort of step hasn't been checked against measurements. Where 17 saddles from the same search were set against experiments, mostly for small molecules on silicon and metals, r²SCAN+rVV10's energy from the gas was off by 0.38 eV on average (70% of their mean size), and too low in 16.", "In a random 44 steps with a whole barrier, a harder search from another seed moved that by a mean 0.04 eV (3%), and lowered no highest saddle by over 0.05 eV, but in two it found only a barrier 0.3 or 0.5 eV (5 or 48%) higher. Of eight with a partial or stray path, it lowered one by 1.05 eV (75% of those barriers' mean). Of 11 with no barrier, it gave a saddle in one. ", "Energies are electronic ones, extrapolated to no smearing, with no zero-point, thermal or entropy terms and no spin–orbit coupling. They hold for this slab and coverage, and the slab's size wasn't varied for this case.", "A surface that earlier steps prepared may not be in its lowest form. "], "doubts": ["Some of these results are doubtful; see the notes after them."], "reacting_bonds": {"mechanism_searched": "The molecule's F goes to Ti. Its H is drawn towards O, but may end elsewhere.", "site_and_mechanism": "over two atoms that aren't bonded", "bonds_to_form": ["Ti133–F149"], "bonds_to_break": ["F149–H150"], "pairs_that_the_search_drew_together": ["O144–H150"]}, "outcome": "One saddle was found on the path.", "values": [{"quantity": "barrier", "definition": "The energy of the saddle less that of the adsorbed complex. The path itself starts 0.25 eV above the latter, and no barrier between those two was calculated.", "eV": {"r²SCAN+rVV10": 0.54, "HSE06-D3(BJ)": 0.53, "rev-vdW-DF2": 0.52, "RPBE": 0.45, "ωB97M-V": 0.56}, "agreement": "The slab's 4 methods with dispersion span 0.04 eV, or 7% of r²SCAN+rVV10's value.", "zero_point_term_to_add_eV": {"r²SCAN+rVV10": -0.03}}, {"quantity": "saddle's energy from the gas", "definition": "The energy of the saddle less that of the reactants apart. It's negative where the saddle lies below the gas's level.", "eV": {"r²SCAN+rVV10": -0.21, "HSE06-D3(BJ)": -0.08, "rev-vdW-DF2": -0.09, "RPBE": 0.24, "ωB97M-V": -0.11}, "agreement": "The slab's 4 methods with dispersion agree on the sign, and span 0.13 eV, or 62% of r²SCAN+rVV10's value. RPBE, without dispersion, has the opposite sign to r²SCAN+rVV10.", "zero_point_term_to_add_eV": {"r²SCAN+rVV10": 0.04}}, {"quantity": "reverse barrier", "definition": "The energy of the saddle less that of the path's end.", "eV": {"r²SCAN+rVV10": 0.24, "HSE06-D3(BJ)": 0.19, "rev-vdW-DF2": 0.24, "RPBE": 0.33, "ωB97M-V": 0.29}, "agreement": "The slab's 4 methods with dispersion span 0.10 eV, or 42% of r²SCAN+rVV10's value.", "zero_point_term_to_add_eV": {"r²SCAN+rVV10": -0.03}}, {"quantity": "adsorption energy", "definition": "The energy of the adsorbed complex less that of the reactants apart. It's negative where the gas binds, before it reacts. Only places near the reacting sites were searched.", "eV": {"HSE06-D3(BJ)": -0.61, "rev-vdW-DF2": -0.61, "RPBE": -0.22, "ωB97M-V": -0.67}, "zero_point_term_to_add_eV": {"r²SCAN+rVV10": 0.08}}, {"quantity": "reaction energy", "definition": "The energy of the path's end less that of the reactants apart. It's negative where the step releases energy. The product is the minimum in which this path ends, and may not be the lowest.", "eV": {"r²SCAN+rVV10": -0.45, "HSE06-D3(BJ)": -0.28, "rev-vdW-DF2": -0.33, "RPBE": -0.09, "ωB97M-V": -0.4}, "agreement": "The slab's 4 methods with dispersion agree on the sign, and span 0.17 eV, or 38% of r²SCAN+rVV10's value. RPBE, without dispersion, has the same sign as r²SCAN+rVV10.", "zero_point_term_to_add_eV": {"r²SCAN+rVV10": 0.07}}, {"quantity": "reaction energy to the lowest product found", "definition": "The energy of the same bond's splitting, to the lowest product of a separate search over sites and conformers, which a learned potential proposed and DFT relaxed. No path to that product was calculated. This case's series take this value. Its route or site: over two bonded atoms. In it O127 is bonded to H150, Ti136 and Ti120; Ti133 is bonded to F145, F147, F149, O139, O128 and O140; F149 is bonded to Ti133 and Ti134; H150 is bonded to O127. The lowest product also has Ti133–O140 formed, and O123–Ti133 and O127–Ti133 parted, which its energy includes.", "eV": {"r²SCAN+rVV10": -1.23, "HSE06-D3(BJ)": -1.14, "rev-vdW-DF2": -1.07, "RPBE": -0.85, "ωB97M-V": -1.27}, "agreement": "The slab's 4 methods with dispersion agree on the sign, and span 0.20 eV, or 16% of r²SCAN+rVV10's value. RPBE, without dispersion, has the same sign as r²SCAN+rVV10."}], "rate_constants": {"about": "log₁₀ of rates in s⁻¹ over one saddle at one site, by harmonic transition-state theory. Each takes its method's energies, and r²SCAN+rVV10's quantum vibrations of the atoms that the zero-point terms cover, with those under 50 cm⁻¹ raised to that. The spread is that of the methods with dispersion. It isn't the whole error, since tunnelling, other paths, anharmonic motion and the other atoms' entropy are left out. None is given where a barrier is too low for the theory, or from a molecule that the method binds by under 3kT. They haven't been checked against measurements, and aren't rates of growth or etching.", "tables": [{"of": "From the gas over the saddle. It's for a free site and an ideal gas at 1 Torr, and holds while adsorbed molecules mostly desorb again. None is given where they would mostly fill the site.", "rates": [{"celsius": 25, "log10_per_second": {"r²SCAN+rVV10": null, "HSE06-D3(BJ)": 3.6, "rev-vdW-DF2": 3.7, "RPBE": -1.9, "ωB97M-V": null}}, {"celsius": 250, "log10_per_second": {"r²SCAN+rVV10": 4.2, "HSE06-D3(BJ)": 3.0, "rev-vdW-DF2": 3.1, "RPBE": 0.0, "ωB97M-V": 3.3}, "spread_in_decades": 1.2}, {"celsius": 600, "log10_per_second": {"r²SCAN+rVV10": 3.5, "HSE06-D3(BJ)": 2.8, "rev-vdW-DF2": 2.9, "RPBE": 1.0, "ωB97M-V": 3.0}, "spread_in_decades": 0.7}]}, {"of": "From the adsorbed complex over the saddle. The molecule can desorb instead, so this doesn't rank gases by how readily they react.", "rates": [{"celsius": 25, "log10_per_second": {"r²SCAN+rVV10": 3.9, "HSE06-D3(BJ)": 4.2, "rev-vdW-DF2": 4.3, "RPBE": 5.4, "ωB97M-V": 3.6}, "spread_in_decades": 0.7}, {"celsius": 250, "log10_per_second": {"r²SCAN+rVV10": 7.6, "HSE06-D3(BJ)": 7.7, "rev-vdW-DF2": 7.8, "RPBE": 8.4, "ωB97M-V": 7.4}, "spread_in_decades": 0.4}, {"celsius": 600, "log10_per_second": {"r²SCAN+rVV10": 9.5, "HSE06-D3(BJ)": 9.6, "rev-vdW-DF2": 9.7, "RPBE": null, "ωB97M-V": 9.4}, "spread_in_decades": 0.3}]}, {"of": "Backwards from the path's end over the saddle.", "rates": [{"celsius": 25, "log10_per_second": {"r²SCAN+rVV10": 8.5, "HSE06-D3(BJ)": 9.4, "rev-vdW-DF2": 8.6, "RPBE": 7.1, "ωB97M-V": 7.7}, "spread_in_decades": 1.7}, {"celsius": 250, "log10_per_second": {"r²SCAN+rVV10": 10.0, "HSE06-D3(BJ)": 10.5, "rev-vdW-DF2": 10.0, "RPBE": 9.2, "ωB97M-V": 9.5}, "spread_in_decades": 1.0}, {"celsius": 600, "log10_per_second": {"r²SCAN+rVV10": 10.7, "HSE06-D3(BJ)": 11.0, "rev-vdW-DF2": 10.8, "RPBE": 10.3, "ωB97M-V": 10.5}, "spread_in_decades": 0.5}]}]}, "states": {"about": "All of these are r²SCAN+rVV10's, unless a key names another method. An atom's number is its place in the cell, and a bonded neighbour is any atom within about 1.3 times the sum of the covalent radii, which at a saddle can be a mere contact. Energies count from the surface before the step, with any arriving gas far away. An imaginary wavenumber is from DFT's curvature along a direction that the optimiser's model gave, so its size is a lower limit. Stiff vibrations are the harmonic ones above 1300 cm⁻¹, of the atoms around the reacting bonds alone. A slab's gap and edges are those of the whole thin slab at its k-points, surface states and underside included, so they aren't the material's own. Where a molecule has no bound empty level, its LUMO is a state of its box. The dipole is the whole cell's, and is positive where its positive end is on top.", "in_order": [{"state": "the surface before the step", "is": "a minimum", "stiff_vibrations_per_cm": [3774], "bonded_neighbours_Å": {"Ti133": "F147 1.81, F145 1.83, O127 1.96, O139 2.01, O123 2.08, O128 2.15", "O144": "Ti138 1.81, Ti120 1.85"}, "bader_charges_e": {"Ti133": 2.42, "O144": -1.04}, "gap_eV": {"r²SCAN+rVV10": 2.89, "HSE06-D3(BJ)": 4.03}, "band_edges_from_the_vacuum_eV": {"r²SCAN+rVV10": {"highest_filled": -8.0, "lowest_empty": -5.1}, "HSE06-D3(BJ)": {"highest_filled": -8.75, "lowest_empty": -4.72}}, "dipole_e_Å": -0.09}, {"state": "the arriving gas", "is": "a molecule of HF", "lengths_Å": {"F149–H150": 0.92}, "stiff_vibrations_per_cm": [4095], "bonded_neighbours_Å": {"F149": "H150 0.92", "H150": "F149 0.92"}, "bader_charges_e": {"F149": -0.72, "H150": 0.72}, "homo_lumo_gap_eV": {"r²SCAN+rVV10": 9.73, "HSE06-D3(BJ)": 10.74}}, {"state": "the adsorbed complex", "is": "a minimum off the path, the lowest that was found with the gas whole, which may lie at another site", "lengths_Å": {"F149–H150": 0.96, "F149–Ti135": 2.44, "H150–O140": 1.73}, "stiff_vibrations_per_cm": [3195, 3775], "bonded_neighbours_Å": {"Ti135": "O111 1.80, O129 1.91, O122 1.92, O141 1.97, O131 1.98, F149 2.44", "O140": "Ti134 1.86, Ti116 1.88", "F149": "H150 0.96, Ti135 2.44", "H150": "F149 0.96"}, "bader_charges_e": {"Ti135": 2.36, "O140": -1.12, "F149": -0.77, "H150": 0.74, "sum over the atoms from the gas": -0.03}, "gap_eV": {"r²SCAN+rVV10": 2.89, "HSE06-D3(BJ)": 4.03}, "dipole_e_Å": -0.14, "other_bonds_since_the_reactants": "Ti135–F149 formed"}, {"state": "the path's start", "is": "a minimum", "energy_eV": -0.5, "lengths_Å": {"Ti133–F149": 4.18, "F149–H150": 0.95, "O144–H150": 1.65}}, {"state": "the saddle", "is": "a saddle", "energy_eV": -0.21, "lengths_Å": {"Ti133–F149": 2.46, "F149–H150": 1.02, "O144–H150": 1.35}, "angles_deg": {"H150–F149–Ti133": 104}, "imaginary_wavenumber_per_cm": 81, "stiff_vibrations_per_cm": [2160, 3772], "bonded_neighbours_Å": {"Ti133": "F145 1.78, F147 1.79, F149 2.46, O139 1.98, O123 2.02, O127 2.18, O128 2.27", "O144": "Ti138 1.85, Ti120 1.94", "F149": "H150 1.02, Ti133 2.46", "H150": "F149 1.02"}, "bader_charges_e": {"Ti133": 2.43, "O144": -1.15, "F149": -0.76, "H150": 0.71, "sum over the atoms from the gas": -0.05}, "gap_eV": {"r²SCAN+rVV10": 2.89, "HSE06-D3(BJ)": 4.02}, "dipole_e_Å": -0.24}, {"state": "the path's end", "is": "a minimum", "energy_eV": -0.45, "lengths_Å": {"Ti133–F149": 1.9, "F149–H150": 1.71, "O144–H150": 0.98}, "stiff_vibrations_per_cm": [3454, 3789], "bonded_neighbours_Å": {"Ti133": "F145 1.78, F147 1.78, F149 1.90, O139 2.07, O128 2.23, O127 2.29, O123 2.36", "O144": "H150 0.98, Ti138 1.95, Ti120 2.05", "F149": "Ti133 1.90", "H150": "O144 0.98"}, "bader_charges_e": {"Ti133": 2.46, "O144": -1.24, "F149": -0.71, "H150": 0.66, "sum over the atoms from the gas": -0.06}, "gap_eV": {"r²SCAN+rVV10": 2.89, "HSE06-D3(BJ)": 4.03}, "dipole_e_Å": -0.2}]}, "structures": {"about": "Positions in Å of the reacting groups and the atoms that hold them, with the vacuum along +z. The minima and saddles are r²SCAN+rVV10's. The slab is periodic in its plane, so two bonded atoms may be printed a cell apart.", "the path's start": "Ti120 -0.04 -1.28 17.32; O123 1.84 -0.85 17.47; O127 -0.08 0.50 18.12; O128 3.79 0.58 18.11; Ti133 1.73 0.80 18.81; Ti138 0.03 -4.10 17.91; O139 2.21 2.74 18.91; O144 0.02 -2.49 18.79; F145 2.37 -0.39 19.99; F147 0.78 1.37 20.24; F149 1.73 -2.94 20.67; H150 1.05 -2.62 20.08", "the saddle": "Ti120 -0.04 -1.24 17.33; O123 1.87 -0.88 17.71; O127 -0.11 0.44 18.21; O128 3.82 0.58 17.99; Ti133 1.86 0.58 19.12; Ti138 0.02 -4.12 17.89; O139 1.95 2.55 18.91; O144 -0.06 -2.52 18.80; F145 3.14 0.33 20.32; F147 0.76 0.96 20.47; F149 1.56 -1.59 20.25; H150 0.82 -2.05 19.71", "the path's end": "Ti120 0.03 -1.16 17.28; O123 1.89 -0.90 17.53; O127 -0.08 0.45 18.23; O128 3.84 0.46 18.22; Ti133 1.92 0.60 19.35; Ti138 0.03 -4.16 17.87; O139 1.88 2.62 18.90; O144 -0.01 -2.48 18.85; F145 3.15 1.01 20.55; F147 0.68 1.07 20.55; F149 1.87 -1.15 20.09; H150 0.60 -2.15 19.55"}, "notes_on_the_results": {"doubts": ["Another proposed path, which might be lower, came to nothing in DFT. A fragment took another site first."]}, "run_times": ["search for the lowest product with the learned potential PET-MAD and D3(BJ), 3 runs (146 to 150 atoms): 590 to 862 s each on 16 vCPUs (AMD EPYC).", "r²SCAN+rVV10 relaxation, with the learned potential PET-MAD choosing the steps, 12 runs (144 to 150 atoms): 48 to 221 s each on 16 vCPUs (AMD EPYC, Intel Xeon).", "r²SCAN+rVV10 single point, with a search for lower electronic states, 15 runs (144 to 150 atoms): 87 to 207 s each on 16 vCPUs (AMD EPYC, Intel Xeon).", "r²SCAN+rVV10 relaxation of a molecule in the DFT code, with the learned potential PET-MAD choosing the steps (2 atoms): 11 s on 8 vCPUs (AMD EPYC).", "r²SCAN+rVV10 single point of a molecule in the DFT code, with a search for lower electronic states (2 atoms): 17 s on 8 vCPUs (AMD EPYC).", "relaxations with the learned potential PET-MAD and D3(BJ) (148 atoms): 493 s on 8 vCPUs (AMD EPYC).", "search for the step's paths with the learned potential PET-MAD and D3(BJ) (150 atoms): 3,577 s on 16 vCPUs (AMD EPYC).", "starts for a second search with the learned potential PET-MAD and D3(BJ) (150 atoms): 576 s on 8 vCPUs (AMD EPYC).", "searches for saddles and their ends with a learned potential, and not DFT (150 atoms): 124 s on one shared H100.", "single points on a second search's paths with the learned potential PET-MAD and D3(BJ) (150 atoms): 242 s on 4 vCPUs (AMD EPYC).", "r²SCAN+rVV10 search for saddles and their ends in the DFT code, with the learned potential PET-MAD choosing the steps (150 atoms): 1,444 s on 16 vCPUs (AMD EPYC).", "rev-vdW-DF2 single point, with a search for lower electronic states, 2 runs (148 to 150 atoms): 51 to 226 s each on 16 vCPUs (AMD EPYC, Intel Xeon).", "RPBE single point, with a search for lower electronic states, 2 runs (148 to 150 atoms): 53 to 56 s each on 16 vCPUs (AMD EPYC, Intel Xeon).", "HSE06-D3(BJ) single point, with a search for lower electronic states (150 atoms): 387 s on 16 vCPUs (AMD EPYC).", "ωB97M-V single point, with a search for lower electronic states (150 atoms): 1,508 s on 16 vCPUs (Intel Xeon).", "rev-vdW-DF2 single point of a molecule in the DFT code, with a search for lower electronic states (2 atoms): 9 s on 8 vCPUs (AMD EPYC).", "RPBE single point of a molecule in the DFT code, with a search for lower electronic states (2 atoms): 6 s on 8 vCPUs (AMD EPYC).", "HSE06-D3(BJ) single point of a molecule in the DFT code, with a search for lower electronic states (2 atoms): 12 s on 8 vCPUs (AMD EPYC).", "ωB97M-V single point of a molecule in the DFT code, with a search for lower electronic states (2 atoms): 30 s on 8 vCPUs (AMD EPYC).", "HSE06-D3(BJ) single point, with a search for lower electronic states (148 atoms): 17 s on one H200.", "ωB97M-V single point, with a search for lower electronic states (148 atoms): 36 s on one H200.", "rev-vdW-DF2 single points on 3 structures in the DFT code, with a search for lower electronic states (150 atoms): 144 s on 16 vCPUs (AMD EPYC).", "RPBE single points on 3 structures in the DFT code, with a search for lower electronic states (150 atoms): 136 s on 16 vCPUs (AMD EPYC).", "HSE06-D3(BJ) single points on 3 structures in the DFT code, with a search for lower electronic states (150 atoms): 50 s on one H200.", "ωB97M-V single points on 3 structures in the DFT code, with a search for lower electronic states (150 atoms): 112 s on one H200.", "r²SCAN+rVV10 force constants by finite differences in the DFT code, 4 runs (148 to 150 atoms): 837 to 1,310 s each on 16 vCPUs (AMD EPYC, Intel Xeon).", "r²SCAN+rVV10 force constants by finite differences in the DFT code (2 atoms): 25 s on 8 vCPUs (AMD EPYC)."]}